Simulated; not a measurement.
{"formula": "In2O3", "crystal": "In2O3", "space_group": "Ia-3", "property": "how much a point defect lowers the lattice thermal conductivity", "of": {"defect": "La on In's site", "site": "24d (0.2838, 0, 0.25)", "charge": 0, "unpaired_electrons": 0, "guest's_distance_from_that_site_in_r²SCAN_Å": 0.04, "masses_amu": {"La": 138.9, "In": 114.8}, "1e20_per_cm3_as_percent_of_the_atoms": 0.13}, "series": ["Defects on In's site in In2O3, at a charge of 0, as scatterers of heat", "La on In's site in In2O3, at each charge, as a scatterer of heat", "La on In's site in different crystals, at a charge of 0, as a scatterer of heat"], "method": {"programs": "VASP 6.6.1 for the forces, phono3py 4.13 for three-phonon scattering and the Boltzmann equation, FourPhonon 1.3 for four-phonon scattering, and our own scripts for the sum over the three lowest branches, isotope scattering (by Tamura's formula), relaxations, force constants and T-matrix", "steps": ["The defect's spin and starting structure were taken from a separate search of ours in VASP, among several structures. By that search's energies in r²SCAN, set against HSE06's band edges, this is its stable charge for Fermi levels from 0.51 to 2.61 eV above the valence-band top, in a gap of 2.61 eV.", "It was relaxed in r²SCAN in supercells of 80 and 160 sites, and from r²SCAN's structure in HSE06 and in PBEsol in 80, each at that method's own lattice constants. Its distances and stretching constants are given for the large supercell in r²SCAN, and for the small one in the other two.", "In each of those, force constants were calculated for the guest and its first neighbours, and for any far-moved or spin-bearing atoms and their neighbours, by moves of ±0.02 Å, with symmetry used for equivalent atoms. In r²SCAN's small supercell that was done for the nearest 13 atoms, out to about the second neighbours, and every method takes the outer ones' part from there. HSE06 and PBEsol take the change from the small supercell to the large one from r²SCAN. Further out, to about 9 Å, the change in the force constants comes from the defect's strain and the pure crystal's third-order constants.", "Each phonon's rate of scattering is the T-matrix's, which holds to all orders for one defect in an endless crystal (after Mingo and others, 2010). It's averaged over the defect's orientations, multiplied by the concentration, and added to the phonon's other rates. A rate that is given for a frequency is a weighted mean over the phonons within about 12% of it, each scaled to it as the fourth power (or within about 20% and as the square, for the pure crystal's). So near a sharp resonance it can be far from the rate at that very frequency. Mass and bonds interfere, so their separate parts don't add up to the whole. A resonance here is a frequency at which one scattering channel's phase shift rises through an odd multiple of π/2, where that channel scatters as strongly as it can. It may be sharp or very broad, and is counted only if the shift goes on by at least 0.1π before it falls back. The shifts are found with the crystal's spectrum smoothed over about 0.2% of its highest frequency, so a resonance that needs a sharper feature of that spectrum, such as a flat band's edge, isn't counted. In 200 tests on coarser grids of frequencies and wavevectors, 96% gave the same result within 3%. In the others the lowest resonance moved by up to 60%, or was found on only one grid.", "The pure crystal was relaxed in each method, at 0 K and with no thermal expansion. HSE06's was relaxed in r²SCAN with the hybrid's change in the forces and stress added, as found in a supercell of 80 atoms.", "Its harmonic force constants come from moving each atom by ±0.02 Å, in r²SCAN in a supercell of 160 atoms. HSE06's and PBEsol's are those, plus the method's own difference from r²SCAN in 80 atoms. Each supercell has one k-point, away from Γ, and a cutoff of 420 eV. The dipoles' long-range part has VASP's Born charges in PBEsol, and the electronic permittivity in r²SCAN from our DFT code. It's multiplied by 1.06 in HSE06 and 0.88 in PBEsol, as fitted to their distant force constants.", "Its third- and fourth-order constants were fitted to the forces in small, randomly shaken supercells, in r²SCAN and in PBEsol. HSE06 has no fit of its own. It takes r²SCAN's, with the third order multiplied by 1.03, the ratio of the two methods' cubic forces in one shaken supercell.", "The conductivity is the lattice's alone, with three-phonon, four-phonon and natural isotope scattering, and is a mean over directions unless one is named. Relaxation times were summed over a mesh of 343 wavevectors, except in the three lowest branches, which our own script summed over 6,000 distinct ones that crowd towards Γ. There the three- and four-phonon rates are interpolated, with the three-phonon ones near Γ calculated on meshes two and four times as fine. For longer waves than were calculated, both are taken to fall as the square of the frequency. What the full solution of the Boltzmann equation adds to the relaxation times' result was taken from a mesh of 125 wavevectors, and the tunnelling between branches was added."], "known_error": "This method missed our pass mark against measurements at 300 K. For 11 impurities that give few free carriers, r²SCAN's added thermal resistivity is typically off by a factor of 1.6, either way, where the mark was 1.5. The worst three are off by 2.5 to 3, and the conductivity itself typically by 22%. Of 21 pairs of their samples that differ clearly, 15 are in the right order. A twelfth impurity gave no result. No oxide is in that check. The change in the force constants is cut off beyond the nearest atoms, in every method alike. Against r²SCAN's own forces for a frozen sound wave, on ten dopants, that put the bonds' part of the scattering off by about 10% in the middle of the acoustic band, and by a typical factor of 1.5 (2.7 at worst) at the lowest frequencies tested, either way. Against published calculations of 12 defects, r²SCAN's added resistivity is within 40% for nine. For three shallow dopants it's about two to four times smaller than theirs, which we haven't explained."}, "results": {"r²SCAN": {"mean_conductivity_at_300_K_W_per_m_K": {"pure": 12.9, "1e17 per cm³": 12.9, "1e18 per cm³": 12.9, "1e19 per cm³": 12.6, "1e20 per cm³": 11.2, "1e21 per cm³": 7.45}, "defects_per_cm3_that_lower_it_by": {"a tenth": 7e+19, "half": "over 1e21"}, "with_1e20_defects_per_cm3": {"fall_at_300_K_percent": 13, "added_thermal_resistivity_at_300_K_m_K_per_kW": 12, "conductivity_at_300_K_with_part_of_the_scattering_W_per_m_K": {"the change of mass alone": 12.8, "the change of the bonds alone": 11.6}, "other_conductivities_W_per_m_K": {"at 200 K": {"pure": 22.4, "with_defects": 17.8}, "at 400 K": {"pure": 9.29, "with_defects": 8.41}, "at 600 K": {"pure": 6.12, "with_defects": 5.75}, "with boundaries that limit free paths to 20 nm, at 300 K": {"pure": 3.85, "with_defects": 3.53}, "with boundaries that limit free paths to 100 nm, at 300 K": {"pure": 6.41, "with_defects": 5.56}, "with boundaries that limit free paths to 1000 nm, at 300 K": {"pure": 10.1, "with_defects": 8.67}}, "below_which_half_of_the_heat_is_carried_by_relaxation_times_at_300_K": {"frequency_THz": {"pure": 1.6}, "free_path_nm": {"pure": 140}}, "mean_scattering_rates_of_phonons_at_300_K_per_ns": {"0.5 THz": {"by_the_defects": 0.023, "by_their_mass_alone": 0.0007, "by_their_bonds_alone": 0.021, "in_the_pure_crystal": 4.0}, "1 THz": {"by_the_defects": 0.42, "by_their_mass_alone": 0.012, "by_their_bonds_alone": 0.36, "in_the_pure_crystal": 14}, "1.5 THz": {"by_the_defects": 3.7, "by_their_mass_alone": 0.066, "by_their_bonds_alone": 2.6, "in_the_pure_crystal": 30}, "2 THz": {"by_the_defects": 36, "by_their_mass_alone": 0.26, "by_their_bonds_alone": 20, "in_the_pure_crystal": 52}, "3 THz": {"by_the_defects": 50, "by_their_mass_alone": 2.2, "by_their_bonds_alone": 40, "in_the_pure_crystal": 110}, "4 THz": {"by_the_defects": 35, "by_their_mass_alone": 4.7, "by_their_bonds_alone": 26, "in_the_pure_crystal": 190}}}, "lowest_resonance": "none up to 4.8 THz, below which over 90% of the pure crystal's heat is carried", "the_guest's_neighbours": [{"to": "2 O", "distance_Å": 2.29, "stretching_constant_eV_per_Å2": 6.3}, {"to": "2 O", "distance_Å": 2.37, "stretching_constant_eV_per_Å2": 4.8}, {"to": "2 O", "distance_Å": 2.43, "stretching_constant_eV_per_Å2": 3.6}], "In's_neighbours_in_the_pure_crystal": [{"to": "2 O", "distance_Å": 2.14, "stretching_constant_eV_per_Å2": 6.1}, {"to": "2 O", "distance_Å": 2.21, "stretching_constant_eV_per_Å2": 3.6}, {"to": "2 O", "distance_Å": 2.23, "stretching_constant_eV_per_Å2": 3.3}], "principal_stiffnesses_against_moving_that_atom_alone_eV_per_Å2": {"La": [12.1, 16.1, 19.2], "In in the pure crystal": [12.9, 16.6, 19.3]}}, "HSE06": {"mean_conductivity_at_300_K_W_per_m_K": {"pure": 12.3, "1e17 per cm³": 12.3, "1e18 per cm³": 12.3, "1e19 per cm³": 12.1, "1e20 per cm³": 11.0, "1e21 per cm³": 7.62}, "defects_per_cm3_that_lower_it_by": {"a tenth": 9.2e+19, "half": "over 1e21"}, "with_1e20_defects_per_cm3": {"fall_at_300_K_percent": 11, "added_thermal_resistivity_at_300_K_m_K_per_kW": 9.7, "conductivity_at_300_K_with_part_of_the_scattering_W_per_m_K": {"the change of mass alone": 12.2, "the change of the bonds alone": 11.3}, "other_conductivities_W_per_m_K": {"at 200 K": {"pure": 21.1, "with_defects": 17.6}, "at 400 K": {"pure": 8.93, "with_defects": 8.24}, "at 600 K": {"pure": 5.99, "with_defects": 5.7}, "with boundaries that limit free paths to 20 nm, at 300 K": {"pure": 3.85, "with_defects": 3.56}, "with boundaries that limit free paths to 100 nm, at 300 K": {"pure": 6.29, "with_defects": 5.58}, "with boundaries that limit free paths to 1000 nm, at 300 K": {"pure": 9.77, "with_defects": 8.6}}, "below_which_half_of_the_heat_is_carried_by_relaxation_times_at_300_K": {"frequency_THz": {"pure": 1.6}, "free_path_nm": {"pure": 130}}, "mean_scattering_rates_of_phonons_at_300_K_per_ns": {"0.5 THz": {"by_the_defects": 0.017, "by_their_mass_alone": 0.00065, "by_their_bonds_alone": 0.016, "in_the_pure_crystal": 4.2}, "1 THz": {"by_the_defects": 0.31, "by_their_mass_alone": 0.011, "by_their_bonds_alone": 0.27, "in_the_pure_crystal": 14}, "1.5 THz": {"by_the_defects": 2.4, "by_their_mass_alone": 0.062, "by_their_bonds_alone": 1.8, "in_the_pure_crystal": 32}, "2 THz": {"by_the_defects": 21, "by_their_mass_alone": 0.24, "by_their_bonds_alone": 11, "in_the_pure_crystal": 55}, "3 THz": {"by_the_defects": 49, "by_their_mass_alone": 2.1, "by_their_bonds_alone": 39, "in_the_pure_crystal": 120}, "4 THz": {"by_the_defects": 35, "by_their_mass_alone": 4.8, "by_their_bonds_alone": 27, "in_the_pure_crystal": 210}}}, "lowest_resonance": "none up to 4.8 THz, below which over 90% of the pure crystal's heat is carried", "the_guest's_neighbours": [{"to": "2 O", "distance_Å": 2.29, "stretching_constant_eV_per_Å2": 6.2}, {"to": "2 O", "distance_Å": 2.36, "stretching_constant_eV_per_Å2": 4.9}, {"to": "2 O", "distance_Å": 2.41, "stretching_constant_eV_per_Å2": 3.6}], "In's_neighbours_in_the_pure_crystal": [{"to": "2 O", "distance_Å": 2.13, "stretching_constant_eV_per_Å2": 5.9}, {"to": "2 O", "distance_Å": 2.21, "stretching_constant_eV_per_Å2": 3.4}, {"to": "2 O", "distance_Å": 2.22, "stretching_constant_eV_per_Å2": 3.3}], "principal_stiffnesses_against_moving_that_atom_alone_eV_per_Å2": {"La": [12.6, 16.5, 19.5], "In in the pure crystal": [12.9, 16.7, 19.6]}}, "PBEsol": {"mean_conductivity_at_300_K_W_per_m_K": {"pure": 12.2, "1e17 per cm³": 12.2, "1e18 per cm³": 12.2, "1e19 per cm³": 12.0, "1e20 per cm³": 10.8, "1e21 per cm³": 7.31}, "defects_per_cm3_that_lower_it_by": {"a tenth": 8e+19, "half": "over 1e21"}, "with_1e20_defects_per_cm3": {"fall_at_300_K_percent": 12, "added_thermal_resistivity_at_300_K_m_K_per_kW": 11, "conductivity_at_300_K_with_part_of_the_scattering_W_per_m_K": {"the change of mass alone": 12.1, "the change of the bonds alone": 11.1}, "other_conductivities_W_per_m_K": {"at 200 K": {"pure": 21.1, "with_defects": 17.2}, "at 400 K": {"pure": 8.81, "with_defects": 8.05}, "at 600 K": {"pure": 5.85, "with_defects": 5.53}, "with boundaries that limit free paths to 20 nm, at 300 K": {"pure": 3.67, "with_defects": 3.37}, "with boundaries that limit free paths to 100 nm, at 300 K": {"pure": 6.1, "with_defects": 5.35}, "with boundaries that limit free paths to 1000 nm, at 300 K": {"pure": 9.62, "with_defects": 8.34}}, "below_which_half_of_the_heat_is_carried_by_relaxation_times_at_300_K": {"frequency_THz": {"pure": 1.5}, "free_path_nm": {"pure": 130}}, "mean_scattering_rates_of_phonons_at_300_K_per_ns": {"0.5 THz": {"by_the_defects": 0.022, "by_their_mass_alone": 0.00076, "by_their_bonds_alone": 0.02, "in_the_pure_crystal": 4.2}, "1 THz": {"by_the_defects": 0.41, "by_their_mass_alone": 0.013, "by_their_bonds_alone": 0.35, "in_the_pure_crystal": 14}, "1.5 THz": {"by_the_defects": 3.6, "by_their_mass_alone": 0.074, "by_their_bonds_alone": 2.5, "in_the_pure_crystal": 31}, "2 THz": {"by_the_defects": 37, "by_their_mass_alone": 0.3, "by_their_bonds_alone": 20, "in_the_pure_crystal": 56}, "3 THz": {"by_the_defects": 47, "by_their_mass_alone": 2.6, "by_their_bonds_alone": 37, "in_the_pure_crystal": 120}, "4 THz": {"by_the_defects": 32, "by_their_mass_alone": 4.8, "by_their_bonds_alone": 24, "in_the_pure_crystal": 190}}}, "lowest_resonance": "none up to 4.6 THz, below which over 90% of the pure crystal's heat is carried", "the_guest's_neighbours": [{"to": "2 O", "distance_Å": 2.29, "stretching_constant_eV_per_Å2": 6.1}, {"to": "2 O", "distance_Å": 2.36, "stretching_constant_eV_per_Å2": 4.9}, {"to": "2 O", "distance_Å": 2.42, "stretching_constant_eV_per_Å2": 3.5}], "In's_neighbours_in_the_pure_crystal": [{"to": "2 O", "distance_Å": 2.14, "stretching_constant_eV_per_Å2": 5.8}, {"to": "2 O", "distance_Å": 2.21, "stretching_constant_eV_per_Å2": 3.5}, {"to": "2 O", "distance_Å": 2.23, "stretching_constant_eV_per_Å2": 3.3}], "principal_stiffnesses_against_moving_that_atom_alone_eV_per_Å2": {"La": [11.9, 15.4, 18.2], "In in the pure crystal": [12.3, 15.7, 18.3]}}}, "agreement": "At 300 K, 1e20 of these defects per cm³ lower the mean conductivity by 13% in r²SCAN, 11% in HSE06 and 12% in PBEsol. So the methods agree closely on the added resistivity, whose largest value is 1.20 times the smallest. Beside that of the In that it replaces, the guest's mean stiffness is 3% lower in r²SCAN, 1% lower in HSE06 and 2% lower in PBEsol. In every method the change of the bonds alone scatters more than that of mass. None of them has a resonance in the range that was searched.", "structure": {"host": {"cell_in_Å": {"r²SCAN": {"a": 10.176}, "HSE06": {"a": 10.151}, "PBEsol": {"a": 10.17}}, "sites_in_r²SCAN": [["In", "8a", 0.0, 0.0, 0.0], ["In", "24d", 0.2838, 0.0, 0.25], ["O", "48e", 0.0954, 0.1402, 0.6321]], "starting_structure": "a measured one from the Crystallography Open Database"}, "the_guest's_place_in_r²SCAN_as_fractions_of_the_cell": [0.28, 0.0, 0.25], "nearby_atoms_in_r²SCAN_in_Å_from_the_guest_with_x_along_a_and_y_in_the_plane_of_a_and_b": [["La", 0.0, 0.0, 0.0], ["O", -1.63, 1.06, 1.21], ["O", -1.62, -1.06, -1.22], ["O", 0.92, 1.41, -1.67], ["O", 0.92, -1.41, 1.67], ["O", 1.32, -1.57, -1.3], ["O", 1.32, 1.57, 1.3], ["In", 2.27, -0.03, -2.57], ["In", 2.27, 0.03, 2.57], ["In", 2.27, 2.57, -0.34], ["In", 2.27, -2.57, 0.34], ["In", -0.33, 2.25, 2.6], ["In", -0.33, -2.25, -2.6]]}, "notes": {"on all the methods": ["These values are for this defect alone, spread at random, with no clusters or precipitates. The higher concentrations may be far more than the crystal can dissolve.", "Spin–orbit coupling is left out.", "In r²SCAN, the added resistivity at 1e20 per cm³ changes by 3.1% without the finest mesh of wavevectors, by relaxation times, and by 0.83% if the second neighbours' own force constants come from the strain alone.", "The pure crystal's own force constants and scattering rates were calculated once beforehand, in 3,267 core-hours, which the runs below leave out."]}, "run_times": ["r²SCAN relaxation in VASP (80 atoms): 631 s on 16 vCPUs (AMD EPYC).", "r²SCAN force constants in VASP, 3 runs (80 atoms): 1,205 to 3,202 s each on 16 vCPUs (AMD EPYC).", "the change in the force constants, and the supercell's stability, 4 runs: 2 to 3 s each on 4 vCPUs (AMD EPYC, Intel Xeon).", "r²SCAN relaxation in VASP (160 atoms): 2,711 s on 32 vCPUs (AMD EPYC).", "r²SCAN force constants in VASP, 4 runs (160 atoms): 2,611 to 6,490 s each on 32 vCPUs (AMD EPYC).", "the T-matrix, and the Boltzmann equation in phono3py, 3 runs: 256 to 270 s each on 16 vCPUs (Intel Xeon).", "the scattering's phase shifts, for any resonances, 3 runs: 72 to 100 s each on 16 vCPUs (AMD EPYC, Intel Xeon).", "HSE06 relaxation in VASP (80 atoms): 960 s on 32 vCPUs (AMD EPYC).", "HSE06 force constants in VASP, 4 runs (80 atoms): 1,986 to 2,632 s each on 32 vCPUs (AMD EPYC, Intel Xeon).", "PBEsol relaxation in VASP (80 atoms): 280 s on 16 vCPUs (AMD EPYC).", "PBEsol force constants in VASP (80 atoms): 1,353 s on 16 vCPUs (Intel Xeon)."]}